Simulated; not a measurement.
{"formula": "V2O3", "space_group": "R-3c", "property": "the elastic constants, and the bulk, shear and Young's moduli, in a hybrid", "method": {"name": "small strains in a hybrid, starting from the crystal as relaxed in B3LYP", "program": "dft", "run_in": "B3LYP", "as_run": ["The DFT code strained the relaxed crystal in B3LYP. Its stresses aren't corrected for its coarse k-mesh, since r²SCAN may not hold this insulator's state."], "in_general": "The crystal is strained slightly along each independent direction, in the hybrid that relaxed it and its own magnetic order. Each cell's atoms are relaxed on a coarse k-mesh, and r²SCAN's change of stress on a fine one corrects for that, except in a magnetic or correlated insulator, or where a strain nearly closes r²SCAN's gap. The moduli are Hill's means at 0 K. The DFT code relaxes the crystal and each strained cell's atoms, and gives the stresses. Our own scripts combine them and fit the constants."}, "caution": "Some of these results are doubtful; see the notes after them.", "structure": {"cell": {"a": 5.057, "c": 13.987}, "sites": [["V", "12c", 0, 0, 0.1498], ["O", "18e", 0.3059, 0, 0.25]], "relaxed_in": "B3LYP", "starting_structure": "a measured one from the Crystallography Open Database"}, "values": {"bulk_modulus_in_GPa": 214, "shear_modulus_in_GPa": 94, "Young's_modulus_in_GPa": 245}, "notes_on_the_results": {"notes": ["The DFT code strained the relaxed crystal in B3LYP. Its stresses aren't corrected for its coarse k-mesh, since r²SCAN may not hold this insulator's state.", "Elastic constants in GPa (atoms relaxed under strains of about 1%, x along a and y in the plane of a and b, averaged over magnetic domains): C₁₁ = 341, C₁₂ = 146, C₁₃ = 153, C₃₃ = 344, C₄₄ = 89.9, C₁₄ = −0.7.", "A polycrystal, by Hill's mean: bulk modulus 214 GPa, shear modulus 93.6 GPa, Young's modulus 245 GPa, Poisson's ratio 0.31."]}, "run_times": {"this_calculation": ["B3LYP relaxation in a fixed cell for the elastic constants, 9 runs (20 atoms, 75 k-points, spin-polarised): from 11 min (4 steps) to 97 min (9 steps) on 16 vCPUs, summing to 6.6 h."]}}